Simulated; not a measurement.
{"compound": "Ru(C10H16)(cod)", "formula": "C18H28Ru", "g_per_mol": 345.5, "ligands_with_charges_guessed_from_their_bond_lengths": {"C10H16": "C=C[CH-]CCC(C)=C([CH2-])C, bound by 6 C", "cod": "C1CC=CCCC=C1, bound by 4 C"}, "crystal": "The start is a measured structure (at 200 K, Hirano et al., 2013, doi:10.1039/c3nj00429e; COD 7053168). As it's used here, it's in Pbca and is made of molecules, with 8 C18H28Ru in a primitive cell.", "method": "Plane-wave PAW DFT in VASP 6.6.1, at 520 eV, without spin–orbit coupling. rev-vdW-DF2 relaxed the crystal, with its cell and in its starting symmetry unless a mode at Γ proved clearly unstable, and the free molecule. r²SCAN-D4, r²SCAN+rVV10 and, in all but the dearest crystals, PBE0-D4 are single points on those structures. The compound is taken to stay this crystal and to evaporate whole: melting, other crystal forms, the loss of a ligand and decomposition weren't calculated, so a value doesn't show that it can be sublimed. Each molecule is in a cube that keeps it over 9 Å from its images, with a dipole correction. The crystal's k-mesh is 2×2×1 for its energies, in a primitive cell of 8.7×14.2×23.7 Å, and repeats over at least 10.5 Å for its relaxation. PBE0's exact exchange is cut off at 7 Å in both phases. No larger or smaller molecule was tried in the vapour. Its vibrations weren't calculated, so it has no vapour pressure, and the crystal's stability is untested.", "known_errors": ["In a check against measurements, rev-vdW-DF2 met our marks for enthalpies and temperatures, but missed our mark for changes between like compounds. They're mostly halides, carbonyls, cyclopentadienyls and β-diketonates, with no amide or alkoxide. Some vibrations, single points and gases' shapes were redone after its first scores.", "On 69 measured crystals the enthalpy's mean error was 13% in rev-vdW-DF2, 13% in r²SCAN-D4, 19% in r²SCAN+rVV10 and 11% in PBE0-D4, with biases of +8%, +3%, +17% and +3%. Part of that is the measurements', as two of one compound differ by 13% on average, in the 39 that have several. In rev-vdW-DF2 the change between 92 like pairs was off by 14 kJ/mol (81% of its mean size), with the right sign in 40 of the 53 changes of 10 kJ/mol or more.", "On 29, the kelvins at which a measured pressure is reached were off by 8%, 12%, 8% and 12%, in that order of methods, and the pressures by a mean 1.0, 1.6, 1.0 and 1.7 powers of ten. For the 16 metal-organics, hypothetical packings included, log10 of the calculated pressure over the measured one averaged +1.2, +1.9, +0.1 and +2.4, and 9 M(acac)3's entropies of sublimation were 12 to 20% too high, which r²SCAN+rVV10's high enthalpies offset.", "Hypothetical packings were off by 24% in 25 enthalpies and 15% in 6 temperatures, in rev-vdW-DF2. The worst temperature, ZrBr4's, was off by -44%.", "A second DFT program, our DFT code, repeated 44 early crystals' static energies on the same structures. It differed by a mean 1.5% in r²SCAN+rVV10, but was always lower in rev-vdW-DF2: by 4 to 7% for compounds with carbon, and by up to 18% for halides.", "In small crystals, 680 eV (six tested) or finer grids (five) moved the static energies by 0.6% at most. Another 3 Å on the least vacuum and the mesh's least repeat (eleven) moved them by up to 0.3%, or 2% in SbI3. A larger cell for the vibrations moved six crystals' entropies by up to 1.6%, and their lowest optical modes by up to 7%, but in 39 whose first cell had forces of over 0.04 eV/Å it moved the entropy by up to 6%, and in 17 of those a low mode by 10 to 58%. ", "For a random 30 early molecules of over 35 atoms, a longer search of the gas's shapes, from another seed, gained at most 0.6 kJ/mol (0.3% of the static energy). "], "spin": {"net_unpaired_electrons": "0", "about": "No other spin of the crystal's own molecule was calculated."}, "sublimation": [{"change": "Ru(C10H16)(cod), crystal → Ru(C10H16)(cod), gas", "static_energy_kJ_per_mol": {"rev-vdW-DF2": 118.8, "r²SCAN-D4": 104.8, "r²SCAN+rVV10": 124.9, "PBE0-D4": 96.3, "range": "28.6 kJ/mol, 26% of their mean size"}, "enthalpy_at_298_K_kJ_per_mol_guessed_as_2RT_less": {"rev-vdW-DF2": 113.8, "r²SCAN-D4": 99.8, "r²SCAN+rVV10": 120.0, "PBE0-D4": 91.4, "range": "28.6 kJ/mol, 27% of their mean size"}}], "parts_of_the_first_static_energy_kJ_per_mol": {"parting_the_rigid_molecules_in_rev-vdW-DF2": 121.2, "their_relaxing_in_the_gas_in_rev-vdW-DF2": -2.4, "the_D4_term_of_r²SCAN-D4": 73.8, "the_D4_term_of_PBE0-D4": 115.4}, "in_rev-vdW-DF2": {"mean_bonds_Å": {"measured": {"Ru–C": 2.236}, "relaxed_crystal": {"Ru–C": 2.233}, "gas": {"Ru–C": 2.234}}, "crystal": {"density_g_per_cm3": 1.563, "short_contacts_between_molecules_Å": {"C···H": 2.69, "H···H": 2.15, "C···C": 3.51}, "space_group": "Pbca", "hall_symbol": "-P 2ac 2ab", "cell_Å_and_degrees": [8.748, 14.166, 23.697, 90.0, 90.0, 90.0], "fractional_sites": "Ru 0.4069 0.9630 0.6348; C 0.4689 0.7606 0.5559; C 0.5411 0.7512 0.6761; C 0.7414 0.9478 0.5904; C 0.6201 0.1429 0.6215; C 0.7659 0.9582 0.6545; C 0.5770 0.1383 0.6844; C 0.1762 0.8958 0.5377; C 0.2004 0.8123 0.5774; C 0.2405 0.0756 0.6555; C 0.3117 0.8604 0.6950; C 0.5853 0.9823 0.5712; C 0.5285 0.0727 0.5865; C 0.6166 0.9578 0.6877; C 0.5326 0.0394 0.7022; C 0.2265 0.9841 0.5682; C 0.1694 0.0039 0.6229; C 0.3656 0.8082 0.5982; C 0.4037 0.8067 0.6562; H 0.5913 0.7706 0.5643; H 0.4466 0.6835 0.5561; H 0.4452 0.7861 0.5128; H 0.5188 0.6754 0.6685; H 0.5606 0.7600 0.7216; H 0.6471 0.7692 0.6537; H 0.7534 0.8727 0.5786; H 0.8330 0.9853 0.5668; H 0.5996 0.2151 0.6054; H 0.7434 0.1301 0.6157; H 0.8377 0.8992 0.6697; H 0.8313 0.0229 0.6642; H 0.4794 0.1859 0.6925; H 0.6717 0.1647 0.7113; H 0.0557 0.9007 0.5235; H 0.2460 0.8866 0.4993; H 0.1204 0.8163 0.6132; H 0.1750 0.7450 0.5554; H 0.2069 0.0830 0.6998; H 0.2788 0.1409 0.6354; H 0.1868 0.8586 0.6921; H 0.3527 0.8624 0.7387; H 0.5469 0.9528 0.5309; H 0.4489 0.1061 0.5569; H 0.6064 0.8999 0.7177; H 0.4656 0.0360 0.7414; H 0.2622 0.0433 0.5415; H 0.0861 0.9568 0.6427"}, "gas": {"Ru(C10H16)(cod)": {"search": "The learned potential OrbMol-v2 relaxed 16 shaken starts, with any groups turned, and no other isomer tried. DFT relaxed the shape that it has in the crystal's start, and the potential's lowest. They ended within 0.3 kJ/mol.", "ligand_atoms_at_bonding_distance": "Ru has 10 C", "dipole_D": 1.12, "structure_Å": "Ru -0.065 0.357 -0.082; C 1.540 -2.484 -1.183; C -1.308 -2.285 -1.856; C -0.114 -1.961 1.999; C -0.653 0.902 2.985; C -1.616 -1.693 1.787; C -1.908 1.367 2.225; C 2.868 0.450 -1.347; C 1.972 -0.288 -2.336; C -0.024 2.580 -0.035; C -0.999 0.257 -2.071; C 0.756 -0.784 1.599; C 0.488 0.538 2.042; C -1.883 -0.687 0.672; C -2.034 0.703 0.872; C 1.978 1.221 -0.398; C 0.976 2.081 -0.910; C 0.952 -1.159 -1.604; C -0.437 -1.048 -1.844; H 0.891 -3.055 -0.509; H 1.737 -3.114 -2.072; H 2.508 -2.340 -0.676; H -1.028 -2.890 -2.737; H -2.371 -2.033 -1.962; H -1.187 -2.929 -0.973; H 0.184 -2.839 1.403; H 0.088 -2.241 3.054; H -0.317 1.705 3.661; H -0.889 0.047 3.638; H -2.123 -2.640 1.536; H -2.087 -1.346 2.721; H -1.868 2.458 2.077; H -2.823 1.175 2.822; H 3.591 1.111 -1.864; H 3.470 -0.275 -0.774; H 1.462 0.430 -2.995; H 2.572 -0.941 -2.999; H -0.869 3.118 -0.473; H 0.239 2.894 0.977; H -0.512 0.959 -2.753; H -2.093 0.300 -2.135; H 1.806 -1.043 1.411; H 1.354 1.200 2.139; H -2.449 -1.090 -0.167; H -2.683 1.234 0.166; H 2.402 1.438 0.587; H 0.868 2.218 -1.989"}}}, "run_times": ["r²SCAN single point on a molecule, to choose its spin, in VASP (47 atoms): 70 s on 16 vCPUs (AMD EPYC).", "rev-vdW-DF2 relaxation of a crystal and its cell in VASP (376 atoms): 7,156 s on 32 vCPUs (AMD EPYC).", "single points on a crystal, up to r²SCAN+rVV10, in VASP (376 atoms): 1,665 s on 32 vCPUs (AMD EPYC).", "single points on a crystal, up to PBE0, in VASP (376 atoms): 9,827 s on 32 vCPUs (Intel Xeon).", "rev-vdW-DF2 single point on a molecule in its crystal's shape, in VASP (47 atoms): 177 s on 16 vCPUs (Intel Xeon).", "a search of a molecule's shapes, with the learned potential OrbMol-v2 (47 atoms): 119 s on 8 vCPUs (AMD EPYC).", "rev-vdW-DF2 relaxation of a molecule in VASP, 2 runs (47 atoms): 1,220 to 1,465 s each on 16 vCPUs (AMD EPYC).", "single points on a molecule, up to r²SCAN+rVV10, in VASP (47 atoms): 402 s on 16 vCPUs (AMD EPYC).", "single points on a molecule, up to PBE0, in VASP (47 atoms): 260 s on 16 vCPUs (AMD EPYC)."]}